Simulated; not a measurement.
{"formula": "Zr2Ti", "space_group": "Cmcm", "property": "relaxed structure and formation energy", "method": {"name": "r²SCAN", "program": "dft", "known_error": "On alloys and other crystals with few anions or none in our tests, it missed measured formation enthalpies by 0.05 eV per atom and volumes by 1.5% on average. Its competing phases and elements may have used any of our builds. Put on one zero, their energies agreed within 0.13 meV per atom in nine of ten, but about one magnetic run in fifty ended in another state."}, "notes": ["A learned potential took the relaxation's first steps, and DFT finished it. No distortion of lower symmetry was looked for, except any that an order of spins or orbitals brings, so the crystal may be unstable against one.", "The hull is built from a list of measured and predicted phases of these elements, in the same method. Most of those were relaxed by a learned potential and then loosely by DFT, which in a few left the potential's cell as it was.", "In our tests the cohesive energies of 22 transition metals missed by 0.4 eV per atom on average, and a compound carries its elements' errors in proportion.", "The states at the Fermi level are averaged over about 0.1 eV.", "The formation energy is relative to ω-Zr (lower in r²SCAN than its usual form) and ω-Ti (lower in r²SCAN than its usual form).", "Our list of phases has no other structure of this formula, so none was compared."], "structure": {"cell": {"a": 9.608, "b": 5.408, "c": 4.938}, "sites": [["Zr", "8g", 0.1585, 0.1816, 0.25], ["Ti", "4c", 0, 0.6576, 0.25]], "relaxed_in": "r²SCAN", "before_relaxation": {"source": "a calculated one from the Open Quantum Materials Database", "space_group": "Cmcm", "cell": {"a": 9.587, "b": 5.372, "c": 4.946}, "sites": [["Zr", "8g", 0.1585, 0.1843, 0.25], ["Ti", "4c", 0, 0.6604, 0.25]]}}, "values": {"formation_energy_eV_per_atom": 0.043, "energy_above_hull_meV_per_atom": 43, "cohesive_energy_eV_per_atom": 5.31, "band_gap_eV": 0.0, "states_at_fermi_level_per_eV_per_atom": 0.67, "unenhanced_sommerfeld_coefficient_mJ_per_K2_per_mol_of_atoms": 1.57, "density_g_per_cm3": 5.96, "volume_Å3_per_atom": 21.38, "magnetic_order": "none", "dimensions_of_bonding": 3, "is_polar": false, "nearest_neighbours_Å": {"Zr–Ti": 2.99}, "neighbours": {"Zr": "5 Ti at 2.99 to 3.28 Å and 7 Zr at 3.04 to 3.23 Å [anticuboctahedron]", "Ti": "10 Zr at 2.99 to 3.28 Å and 2 Ti at 3.00 Å [anticuboctahedron]"}, "lowest_mixture_of_other_formulas": [{"formula": "Zr", "share_of_atoms": 0.667}, {"formula": "Ti", "share_of_atoms": 0.333}], "energy_above_that_mixture_meV_per_atom": 43}, "notes_on_the_results": {"notes": ["The relaxed crystal is itself among the listed phases, one from OQMD.", "No lower state came from starting with parallel or opposed spins."]}, "run_times": {"relaxation_and_ground_state": ["The learned potential PET-MAD, first guess at the structure, which DFT may not use (6 atoms): 15 s on 4 vCPUs (AMD EPYC).", "r²SCAN single point, 9 runs: from 8 s (6 atoms, 72 k-points, spin-polarised) to 39 s (12 atoms, 128 k-points, spin-polarised, light settings) on 4 vCPUs (AMD EPYC), summing to 2.9 min.", "r²SCAN single point, 2 runs (12 atoms, 128 k-points, spin-polarised, light settings): 12 to 13 s each on 16 vCPUs (AMD EPYC).", "r²SCAN relaxation (6 atoms, 300 k-points, 6 steps): 19 s on 4 vCPUs (AMD EPYC).", "r²SCAN single point with band energies (6 atoms, 320 k-points, bands at 293 k-points): 8 s on 16 vCPUs (AMD EPYC).", "Together these used 23 vCPU-minutes."]}}